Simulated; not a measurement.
{"material": "ZrO2 with Y on 12.5% of the cation sites and compensating vacancies on 3.12% of the O sites, with the dopants filling adjacent cation planes in turn, normal to the polar phase's b axis, stress-free", "series": ["ZrO2 with 4 Y on cation sites and 2 anion vacancies, in a cell of 32 formula units, stress-free: the dopants' arrangement changes", "ZrO2 with 4 X on cation sites and 2 anion vacancies, in a cell of 32 formula units, with the dopants filling adjacent cation planes in turn, normal to the polar phase's b axis, stress-free: the element X changes", "ZrO2 with 2n Y on cation sites and n anion vacancies, in a cell of 32 formula units, with the dopants filling adjacent cation planes in turn, normal to the polar phase's b axis, stress-free: the number n changes"], "method": "Plane-wave PAW DFT in our DFT code, with static nuclei, in a neutral periodic cell of 32 formula units, Zr28Y4O62. Structures were searched with the learned potential PET-MAD, which also proposed the steps, and relaxed on r²SCAN+rVV10's forces at the k-point (¼, ¼, ¼). Values in r²SCAN, PBEsol and LDA are each relaxed again in that functional, on its own lattice, and HSE06's are single points on the r²SCAN+rVV10 structures. Energies, gaps and charges are taken on four k-points that include Γ, after a search for lower electronic states, which also tries spin in the main method, and in the others if the gap is narrow. A gap is between the last filled and the first empty level there, a defect's included. The smooth cutoff is centred at 570 eV, or 510 eV in HSE06. The cell's edges are free and its angles held, but for the monoclinic phase's own. The polar phase's long axis is a, its polar and spacer layers alternate along b, and its polar axis is c. Space groups are those of the pure oxides. Each phase was tested for a plateau by relaxing its atoms further, towards 0.001 eV/Å, and then its cell if they moved, and any fall of over 0.5 meV per formula unit was kept. Coordinations are Hoppe's effective ones, with their weighted bond lengths. PET-MAD tried each compensating vacancy or guest anion on each site in turn, separately in each stress-free phase. With several such vacancies that reaches only a few of their arrangements, so a phase's lowest one may lie several to tens of meV per formula unit under the one that is given. The search for the tetragonal phase leans against forms in which Hf and Zr lose their eighth bond, and of two searches for a sevenfold phase, one that keeps it whole is preferred to one that half collapses. Two cells' levels are lined up by the mean electrostatic potential at their O atoms. There is no vibrational, surface or interface energy.", "known_errors": ["The checks against measurements give mean differences, for r²SCAN+rVV10 unless another method is named. Our marks were set beforehand. A value's is in brackets, and changes between compositions or stresses have to be within 50% of their size, with 80% going the right way.", "The polar phase's lattice constants, against measured ones of HfO2 with Ce, Y or Zr and of ZrO2: 0.6% off on 16 values (mark 1%). This met our marks.", "The HSE06 gap, against a film of Hf0.5Zr0.5O2: 6% too high on 1 value (mark 10%). This met our marks.", "The tetragonal phase's energy over the monoclinic's at 0 K, against the heats of that change in hot HfO2 and ZrO2: 28% too high on 2 values (mark 30%); the change is 98% off. This missed our marks.", "Whether the dopants with which one lab found a high remanent polarisation (Y, La, Sr, Ba, Nd, Sm and Er) favour polar over monoclinic HfO2, at 6.25%, more than those with a low one (Al, Ga, In, Mg, Co and Ni): 42 of 42 pairs go the right way. This met our marks. The order within either group wasn't tested.", "Which way HfO2's phases move with more Y, Sr, Ba, Mg or Ce, against experiment: 5 of 6 go the right way. This met our marks. The wrong one is Mg's.", "Other dopants weren't checked, nor the effects of vacancies or strain.", "VASP's r²SCAN+rVV10 differs by 6% on 23 energies (of 36 meV per formula unit on average).", "In undoped crystals, on 33 energies (of 47 meV per formula unit on average), the differences from the RPA are 6% for r²SCAN+rVV10, 33% for r²SCAN, 13% for PBEsol, 35% for LDA and 50% for HSE06.", "A doped cell's stress-free phases are searched twice, the second time harder. So a lower form may remain.", "Another quasi-random arrangement of the dopants changed 84 energies between phases by 24% on average, and 28 meV per formula unit at most."], "doubts": ["Some of these results are doubtful; see the notes after them."], "energy_over_the_polar_phase_meV_per_formula_unit": {"monoclinic (P2₁/c)": {"r²SCAN+rVV10": 0.2, "r²SCAN": -15.0, "PBEsol": -18.7, "LDA": -2.2, "HSE06": -26.1, "methods_agree_on_the_sign": "too close to tell"}, "antipolar orthorhombic (Pbca)": {"r²SCAN+rVV10": -1.9, "r²SCAN": 0.8, "PBEsol": -1.2, "LDA": -1.0, "HSE06": 3.5, "methods_agree_on_the_sign": "too close to tell"}, "tetragonal (P4₂/nmc)": {"r²SCAN+rVV10": -20.1, "r²SCAN": -14.1, "PBEsol": -20.8, "LDA": -35.6, "HSE06": -13.7, "methods_agree_on_the_sign": "yes"}}, "lowest_of_these": {"r²SCAN+rVV10": "tetragonal", "r²SCAN": "monoclinic or tetragonal (within 2 meV)", "PBEsol": "tetragonal", "LDA": "tetragonal", "HSE06": "monoclinic"}, "changes": {"from": "ZrO2 with Y on 12.5% of the cation sites and compensating vacancies on 3.12% of the O sites, stress-free", "the polar phase's own energy, in meV per formula unit": {"r²SCAN+rVV10": -23.4, "r²SCAN": -20.5, "PBEsol": -19.9, "LDA": -25.9, "HSE06": -19.8, "methods_agree_on_the_sign": "yes"}, "the monoclinic (P2₁/c) phase's energy over the polar phase's, in meV per formula unit": {"r²SCAN+rVV10": 29.6, "r²SCAN": 27.5, "PBEsol": 24.3, "LDA": 29.0, "HSE06": 28.1, "methods_agree_on_the_sign": "yes", "note": "In the other case a lower cell wasn't counted."}, "the antipolar orthorhombic (Pbca) phase's energy over the polar phase's, in meV per formula unit": {"r²SCAN+rVV10": 16.7, "r²SCAN": 15.9, "PBEsol": 13.8, "LDA": 19.7, "HSE06": 16.8, "methods_agree_on_the_sign": "yes", "note": "In the other case a lower cell wasn't counted."}, "the tetragonal (P4₂/nmc) phase's energy over the polar phase's, in meV per formula unit": {"r²SCAN+rVV10": 33.6, "r²SCAN": 29.5, "PBEsol": 28.2, "LDA": 37.9, "HSE06": 28.8, "methods_agree_on_the_sign": "yes", "note": "In the other case a lower cell wasn't counted."}, "the polar phase's gap, in eV": {"r²SCAN+rVV10": 0.38, "r²SCAN": 0.35, "PBEsol": 0.3, "LDA": 0.32, "HSE06": 0.4, "methods_agree_on_the_sign": "yes", "note": "In the other case a lower cell wasn't counted."}, "the polar phase's last filled and first empty levels, in eV": {"HSE06": [-0.03, 0.37]}}, "phases": {"polar orthorhombic (Pca2₁)": {"search": "PET-MAD relaxed 291 starts, of which 163 kept this phase, and r²SCAN+rVV10 refined 15.", "r²SCAN+rVV10": {"a_b_c_A": [5.251, 5.123, 5.124], "volume_per_cation_site_A3": 34.46, "by_element": {"Y": {"coordination": 6.9, "bond_A": 2.287, "bader_charge_e": 2.25}, "Zr": {"coordination": 6.5, "bond_A": 2.141, "bader_charge_e": 2.68}, "O": {"coordination": 3.4, "bond_A": 2.154, "bader_charge_e": -1.36}}, "mean_anion_shifts_from_fluorite_A": {"tetragonal_along_a": 0.295, "polar_along_c": 0.222, "antipolar_along_c": 0.213}, "rms_shift_from_the_pure_phase_A": 0.27}, "r²SCAN": {"a_b_c_A": [5.268, 5.134, 5.137]}, "PBEsol": {"a_b_c_A": [5.236, 5.112, 5.112]}, "LDA": {"a_b_c_A": [5.182, 5.077, 5.072]}, "gap_eV": {"r²SCAN+rVV10": 4.25, "r²SCAN": 4.28, "PBEsol": 3.76, "LDA": 3.76, "HSE06": 5.36}, "lowest_sites_found": [{"what": "anion vacancy", "bonded_sites": ["Y", "Zr", "Zr"], "nearest_dopant_A": 2.1, "nearest_vacancy_A": 2.7}, {"what": "anion vacancy", "bonded_sites": ["Y", "Zr", "Zr"], "nearest_dopant_A": 2.1, "nearest_vacancy_A": 2.7}]}, "monoclinic (P2₁/c)": {"search": "PET-MAD relaxed 171 starts, of which 169 kept this phase, and r²SCAN+rVV10 refined 18.", "r²SCAN+rVV10": {"a_b_c_A": [5.306, 5.177, 5.247], "angles_deg": [90.0, 90.0, 98.7], "volume_per_cation_site_A3": 35.62, "by_element": {"Y": {"coordination": 6.1, "bond_A": 2.239, "bader_charge_e": 2.22}, "Zr": {"coordination": 6.6, "bond_A": 2.14, "bader_charge_e": 2.67}, "O": {"coordination": 3.4, "bond_A": 2.149, "bader_charge_e": -1.35}}}, "r²SCAN": {"a_b_c_A": [5.338, 5.2, 5.248], "angles_deg": [90.0, 90.0, 99.0]}, "PBEsol": {"a_b_c_A": [5.307, 5.177, 5.23], "angles_deg": [90.0, 90.0, 99.2]}, "LDA": {"a_b_c_A": [5.255, 5.135, 5.196], "angles_deg": [90.0, 90.0, 99.1]}, "gap_eV": {"r²SCAN+rVV10": 3.96, "r²SCAN": 4.0, "PBEsol": 3.55, "LDA": 3.5, "HSE06": 5.07}, "last_filled_and_first_empty_levels'_shifts_from_the_polar_phase_eV": {"HSE06": [0.01, -0.28]}, "lowest_sites_found": [{"what": "anion vacancy", "bonded_sites": ["Y", "Y", "Zr"], "nearest_dopant_A": 2.1, "nearest_vacancy_A": 4.0}, {"what": "anion vacancy", "bonded_sites": ["Y", "Zr", "Zr"], "nearest_dopant_A": 2.1, "nearest_vacancy_A": 4.0}]}, "antipolar orthorhombic (Pbca)": {"search": "PET-MAD relaxed 203 starts, of which 189 kept this phase, and r²SCAN+rVV10 refined 15.", "r²SCAN+rVV10": {"a_b_c_A": [5.254, 5.089, 5.13], "volume_per_cation_site_A3": 34.29, "by_element": {"Y": {"coordination": 6.5, "bond_A": 2.275, "bader_charge_e": 2.24}, "Zr": {"coordination": 6.6, "bond_A": 2.145, "bader_charge_e": 2.68}, "O": {"coordination": 3.4, "bond_A": 2.154, "bader_charge_e": -1.36}}}, "r²SCAN": {"a_b_c_A": [5.265, 5.102, 5.144]}, "PBEsol": {"a_b_c_A": [5.239, 5.079, 5.118]}, "LDA": {"a_b_c_A": [5.198, 5.044, 5.077]}, "gap_eV": {"r²SCAN+rVV10": 4.13, "r²SCAN": 4.19, "PBEsol": 3.7, "LDA": 3.68, "HSE06": 5.26}, "last_filled_and_first_empty_levels'_shifts_from_the_polar_phase_eV": {"HSE06": [-0.04, -0.15]}, "lowest_sites_found": [{"what": "anion vacancy", "bonded_sites": ["Y", "Y", "Zr"], "nearest_dopant_A": 2.1, "nearest_vacancy_A": 3.0}, {"what": "anion vacancy", "bonded_sites": ["Y", "Zr", "Zr"], "nearest_dopant_A": 2.0, "nearest_vacancy_A": 3.0}]}, "tetragonal (P4₂/nmc)": {"search": "PET-MAD relaxed 171 starts, of which 171 kept this phase, and r²SCAN+rVV10 refined 18.", "r²SCAN+rVV10": {"a_b_c_A": [5.161, 5.133, 5.13], "volume_per_cation_site_A3": 33.98, "by_element": {"Y": {"coordination": 7.4, "bond_A": 2.299, "bader_charge_e": 2.25}, "Zr": {"coordination": 6.8, "bond_A": 2.155, "bader_charge_e": 2.69}, "O": {"coordination": 3.5, "bond_A": 2.171, "bader_charge_e": -1.36}}, "rms_shift_from_the_pure_phase_A": 0.28, "share_of_Hf_and_Zr_with_eight_bonds_of_those_that_vacancies_allow": 0.71}, "r²SCAN": {"a_b_c_A": [5.184, 5.145, 5.141]}, "PBEsol": {"a_b_c_A": [5.142, 5.12, 5.118]}, "LDA": {"a_b_c_A": [5.089, 5.08, 5.078]}, "gap_eV": {"r²SCAN+rVV10": 4.4, "r²SCAN": 4.42, "PBEsol": 3.88, "LDA": 3.87, "HSE06": 5.54}, "last_filled_and_first_empty_levels'_shifts_from_the_polar_phase_eV": {"HSE06": [-0.08, 0.1]}, "lowest_sites_found": [{"what": "anion vacancy", "bonded_sites": ["Y", "Y", "Zr", "Zr"], "nearest_dopant_A": 2.1, "nearest_vacancy_A": 5.7}, {"what": "anion vacancy", "bonded_sites": ["Zr", "Zr", "Zr", "Zr"], "nearest_dopant_A": 4.0, "nearest_vacancy_A": 5.7}]}, "non-polar orthorhombic (Pbcn)": {"search": "PET-MAD relaxed 387 starts, of which 0 kept this phase, and r²SCAN+rVV10 refined 2.", "not_found": "In r²SCAN+rVV10 it relaxed to a structure nearer to the tetragonal phase. It ended 0.29 Å rms from the pure tetragonal phase, with 1 atom over 0.7 Å from its sites, and 17% of the way to the antipolar phase. That end lies at -12.2 meV per formula unit from the polar phase."}}, "r²SCAN+rVV10_structure_of_the_polar_phase": {"cell_A": [[10.503, 0.0, 0.0], [0.0, 10.246, 0.0], [0.0, 0.0, 10.248]], "fractional_positions": {"Y": "0.9974 0.0074 0.9959; 0.0082 0.0094 0.4986; 0.2423 0.0024 0.7534; 0.7504 0.9987 0.7487", "Zr": "0.9847 0.2469 0.2512; 0.9886 0.2395 0.7516; 0.0125 0.5102 0.9967; 0.0180 0.4982 0.5112; 0.9905 0.7329 0.2487; 0.9943 0.7416 0.7318; 0.2431 0.0182 0.2509; 0.2631 0.2400 0.9993; 0.2620 0.2398 0.5029; 0.2337 0.5081 0.2534; 0.2420 0.4972 0.7596; 0.2644 0.7439 0.9932; 0.2661 0.7353 0.5189; 0.5139 0.0123 0.9964; 0.5176 0.0100 0.4954; 0.4846 0.2487 0.2479; 0.4900 0.2388 0.7488; 0.5133 0.5112 0.0008; 0.5127 0.5021 0.4997; 0.4764 0.7492 0.2493; 0.4912 0.7397 0.7487; 0.7335 0.0168 0.2389; 0.7643 0.2493 0.9995; 0.7622 0.2433 0.5013; 0.7325 0.5166 0.2504; 0.7398 0.5027 0.7537; 0.7667 0.7425 0.9937; 0.7399 0.7469 0.5097", "O": "0.1350 0.1291 0.1276; 0.1239 0.1512 0.3729; 0.1331 0.1396 0.6242; 0.1194 0.1528 0.8775; 0.0677 0.4111 0.1760; 0.1834 0.4078 0.4281; 0.0735 0.4019 0.6786; 0.1818 0.4111 0.9340; 0.1318 0.6521 0.1295; 0.1040 0.6395 0.3861; 0.1459 0.6207 0.6311; 0.1135 0.6404 0.8737; 0.0851 0.8990 0.3093; 0.1140 0.8627 0.6164; 0.1603 0.8899 0.9231; 0.3859 0.1142 0.1268; 0.3650 0.1119 0.3756; 0.3938 0.1078 0.6210; 0.3715 0.1153 0.8806; 0.3160 0.3458 0.1782; 0.4315 0.3427 0.4244; 0.3205 0.3386 0.6769; 0.4279 0.3511 0.9244; 0.3829 0.6129 0.1270; 0.3564 0.6116 0.3783; 0.3886 0.6053 0.6263; 0.3689 0.6105 0.8747; 0.3115 0.8531 0.1602; 0.3994 0.8614 0.4078; 0.3492 0.8421 0.6608; 0.4222 0.8528 0.9105; 0.6315 0.1506 0.1230; 0.6123 0.1425 0.3705; 0.6328 0.1401 0.6183; 0.6160 0.1453 0.8758; 0.5664 0.4165 0.1778; 0.6836 0.4147 0.4247; 0.5707 0.4031 0.6747; 0.6780 0.4120 0.9267; 0.6367 0.6538 0.1292; 0.5978 0.6460 0.3798; 0.6375 0.6305 0.6315; 0.6175 0.6453 0.8800; 0.5670 0.9118 0.1738; 0.6840 0.9033 0.4015; 0.5976 0.8765 0.6398; 0.6703 0.9032 0.9332; 0.8787 0.1252 0.1290; 0.8573 0.1135 0.3713; 0.8856 0.1248 0.6247; 0.8649 0.1250 0.8771; 0.8169 0.3561 0.1746; 0.9291 0.3501 0.4198; 0.8233 0.3521 0.6678; 0.9270 0.3547 0.9202; 0.8824 0.6105 0.1212; 0.8523 0.6514 0.3683; 0.8864 0.6112 0.6219; 0.8673 0.6113 0.8721; 0.8574 0.8654 0.1497; 0.8654 0.8620 0.6047; 0.9035 0.8562 0.8661"}}, "notes_on_the_results": {"doubts": ["The cell that is listed as the polar phase is strongly distorted, and lies 34% of the way to the tetragonal phase. The other energies count from it."]}, "run_times": ["one phase's search with PET-MAD, and its r²SCAN+rVV10 relaxations in our DFT code, 10 runs (94 atoms): 762 to 8,539 s each on 8 vCPUs (AMD EPYC, Intel Xeon).", "tighter r²SCAN+rVV10 relaxations of the phases in our DFT code, 4 runs (94 atoms): 51 to 185 s each on 8 vCPUs (Intel Xeon).", "r²SCAN+rVV10 single points in our DFT code, with a search for lower electronic states and Bader charges (94 atoms): 1,025 s on 8 vCPUs (Intel Xeon).", "the phases, bands and saddle relaxed again in r²SCAN, in our DFT code, with steps from PET-MAD (94 atoms): 500 s on 8 vCPUs (Intel Xeon).", "tighter r²SCAN relaxations of the phases in our DFT code (94 atoms): 180 s on 8 vCPUs (Intel Xeon).", "r²SCAN single points in our DFT code, with a search for lower electronic states (94 atoms): 431 s on 8 vCPUs (AMD EPYC).", "the phases, bands and saddle relaxed again in PBEsol, in our DFT code, with steps from PET-MAD (94 atoms): 428 s on 8 vCPUs (AMD EPYC).", "tighter PBEsol relaxations of the phases in our DFT code (94 atoms): 152 s on 8 vCPUs (Intel Xeon).", "PBEsol single points in our DFT code, with a search for lower electronic states (94 atoms): 160 s on 8 vCPUs (Intel Xeon).", "the phases, bands and saddle relaxed again in LDA, in our DFT code, with steps from PET-MAD (94 atoms): 467 s on 8 vCPUs (Intel Xeon).", "tighter LDA relaxations of the phases in our DFT code (94 atoms): 97 s on 8 vCPUs (Intel Xeon).", "LDA single points in our DFT code, with a search for lower electronic states (94 atoms): 83 s on 8 vCPUs (Intel Xeon).", "HSE06 single points in our DFT code, with a search for lower electronic states (94 atoms): 2,226 s on 16 vCPUs (Intel Xeon)."]}